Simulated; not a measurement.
{"formula": "Gd2O3", "space_group": "Ia-3", "property": "relaxed structure and ground state", "method": {"name": "vdW-DF2", "program": "VASP 6.6.1", "in_general": "The crystal is relaxed with density functional theory in VASP, a plane-wave PAW code, using vdW-DF2, a nonlocal van der Waals functional, with spin. DFT starts from a learned potential's guess (PET-MAD or PET-OMat) where that lies near the starting structure, and from the starting structure too where the guess goes far. A few collinear magnetic orders are tried wherever a moment survives, and the relaxation keeps the starting symmetry unless such an order lowers it. All this is at 0 K, for perfectly ordered crystals, without zero-point energy, spin–orbit coupling or a Hubbard U. VASP gives the energies, forces and stresses, and our own optimiser moves the atoms and the cell, with the stress corrected for the finite cutoff."}, "values": {"volume_Å3_per_atom": 16.83, "density_g_per_cm3": 7.15, "formation_energy_eV_per_atom": -3.823, "band_gap_eV": 2.93, "least_direct_gap_eV": 2.98, "magnetic_order": "ferrimagnetic", "net_spin_moment_μB_per_formula_unit": 0.0, "largest_atomic_spin_moment_μB": 6.81}, "structure": {"cell": {"a": 11.043}, "sites": [["Gd", "8a", 0, 0, 0], ["Gd", "24d", 0.2805, 0, 0.25], ["O", "48e", 0.099, 0.1411, 0.6293]], "relaxed_in": "vdW-DF2", "starting_structure": "a measured one from the Crystallography Open Database", "before_relaxation": {"space_group": "Ia-3", "cell": {"a": 10.811}, "sites": [["Gd", "8a", 0, 0, 0], ["Gd", "24d", 0.2793, 0, 0.25], ["O", "48e", 0.0986, 0.139, 0.624]]}}, "measured": ["Measured at 293 K: a = 10.811 Å (Delacotte et al., Chemistry of Materials, 2022; COD 4004084). The relaxed volume is 6.6% larger. In the measured cell, the relaxed fractional coordinates put every atom within 0.07 Å of its measured place."], "notes_on_the_results": {"notes": ["Relaxed Gd₂O₃: space group Ia-3, 40 atoms in the primitive cell, 16.83 Å³ per atom, 7.15 g/cm³", "Neighbours: Gd1 has 6 O at 2.38 Å [GdO₆ octahedron, angles 79 to 101°]. Gd2 has 6 O (2 at 2.33, 2 at 2.36 and 2 at 2.44 Å). O has 4 Gd at 2.33 to 2.44 Å. The shortest Gd–Gd distance is 3.67 Å.", "Formation energy: −3.823 eV per atom, from hcp Gd (space group P6_3/mmc, antiferromagnetic in vdW-DF2, unlike the real metal) and O₂ molecules.", "Magnetism: ferrimagnetic, with no net moment. Its opposed Gd moments are equal, as in an antiferromagnet, and it counts as ferrimagnetic only because no symmetry relates their sites. Spins are opposed in 2/3 of the Gd1–Gd2 pairs at 3.67 Å and in 2/3 of the Gd2–Gd2 pairs at 3.69 Å. The moments within atomic spheres, whose radii are about 0.4 of each atom's shortest bond and so grow with it, are Gd1 6.81; Gd2 6.80 and −6.80 μB.", "No state is clearly lower than this one, of those found from eight collinear starts. On the structure relaxed from parallel spins, rougher runs with fewer k-points give the states these energies in meV per Gd, by the share of pairs that are opposed: 2/3 of Gd1–Gd2 at 3.67 Å and 1/3 of Gd1–Gd1 at 5.52 Å, −8.5; 5/6 of Gd1–Gd2 at 3.67 Å and 1/3 of Gd1–Gd1 at 5.52 Å, −7.6; this order (2/3 of Gd1–Gd2 at 3.67 Å and none of Gd1–Gd1 at 5.52 Å), −7.2; all of Gd1–Gd2 at 3.67 Å and none of Gd1–Gd1 at 5.52 Å, −5.2; parallel, 0. With the full k-points, and relaxed only where that promised a gain, this state lies 7.2 meV per Gd below parallel spins. Relaxing this order promised next to no gain, so its structure is the one to which the parallel start relaxed. The list leaves out further states, from −6.9 up.", "Band gap (vdW-DF2): 2.93 eV, indirect, from H to Γ. Both edges belong to the spin of the positive moments. The least direct gap within one spin is 2.98 eV, at Γ."]}, "run_times": {"this_calculation": ["The learned potential PET-OMat, first guess at the structure, which DFT may not use (40 atoms): 10 s on 4 vCPUs (AMD EPYC).", "VASP, vdW-DF2 single point, 12 runs (spin-polarised): from 5.2 min (40 atoms, 2×2×2 k-mesh, light settings) to 2.7 h (80 atoms, 16 k-points) on 32 vCPUs, summing to 5.4 h.", "The learned potential PET-OMat, finite-difference Hessian to precondition DFT's relaxation (40 atoms): 9 s on 4 vCPUs (Intel Xeon).", "VASP, vdW-DF2 relaxation (40 atoms, 2×2×2 k-mesh, spin-polarised, 4 steps): 21 min on 32 vCPUs (Intel Xeon).", "VASP, vdW-DF2 single point with band energies (40 atoms, 32 k-points, bands at 98 k-points, spin-polarised): 1.9 h on 32 vCPUs (AMD EPYC).", "Together these used 244 vCPU-hours."]}}